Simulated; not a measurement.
{"formula": "RuAs2", "space_group": "Pnnm", "property": "band gap", "method": {"name": "HSE06, without phonons or spin–orbit coupling, but for the values that name the coupling", "program": "dft", "known_error": "In our tests on 13 compounds of Ru, Rh or Os without moments, to which it gave under 2.3 eV, HSE06's gap was always wider than the measured one, by 0.35 eV on average."}, "notes": ["HSE06's band edges were sought on its k-mesh, at points where the ground state's bands lie at or near their edges, and where its own levels pointed to a narrower gap. So a place that symmetry doesn't fix is usually taken from those bands, and is only rough.", "Coordinates of k are in the reciprocal axes of the conventional cell."], "structure": {"cell": {"a": 5.435, "b": 6.202, "c": 3.001}, "sites": [["Ru", "2a", 0, 0, 0], ["As", "4g", 0.1708, 0.3667, 0]], "relaxed_in": "r²SCAN", "starting_structure": "a measured one from the Crystallography Open Database"}, "values": {"band_gap_eV": 0.95, "gap_type": "indirect", "valence_top_at": "near k = (0.5, 0.5, 0.16)", "conduction_bottom_at": "near k = (0, 0, 0.22)", "least_direct_gap_eV": 1.56, "least_direct_gap_at": "near k = (0, 0.24, 0.25)", "band_gap_with_spin_orbit_eV": 0.96}, "measured": ["The measured band gap is 0.69 eV, an indirect gap, at an unstated temperature, from temperature-dependent resistivity, on a polycrystal, taken here to be of the form with space group Pnnm (Fischer et al., Physical Chemistry Chemical Physics, 2018).", "A measured gap includes the effects of vibrations and of spin–orbit coupling, which usually narrow it, and an optical one is lower again by the exciton's binding. Where the gap is indirect, a value that isn't said to be direct or indirect may be the lowest direct gap.", "Measured: band gap 0.69 eV (powder, temperature-dependent resistivity).", "Measured: optical gap 0.8 eV (300 K, direct, approximate)."], "ground_state": {"method": "r²SCAN", "program": "dft", "energy_above_hull_meV_per_atom": 0, "band_gap_eV": 0.57, "magnetic_order": "none"}, "notes_on_the_results": {"notes": ["The gap with spin–orbit coupling is HSE06's, plus the 0.01 eV that the coupling adds to the gap in r²SCAN on this structure."]}, "run_times": {"this_property": ["HSE06 single point with band energies (6 atoms, 225 k-points, bands at 8 k-points): 83 s on 16 vCPUs (AMD EPYC).", "r²SCAN+SOC single point with band energies (6 atoms, 160 k-points, with a search for the band edges): 41 s on 16 vCPUs (AMD EPYC).", "Together these used 33 vCPU-minutes.", "Of these, the runs added for a study of the band edges with spin–orbit coupling used 11 vCPU-minutes."]}}